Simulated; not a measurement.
{"formula": "BaLa3Cr3TiO12", "space_group": "Pmmm", "property": "a calculation that gave no result", "of": {"calculation": "a slab", "settings": {"faces": 3, "most_electrons": 3000, "hybrid_electrons": 1650, "states": true, "thickness": 12, "hybrid": true}, "face": "(1 1 2)"}, "method": {"name": "a slab, for the crystal as relaxed in r²SCAN+U (U = 1 eV on Cr and 1.4 eV on Ti)", "program": "dft"}, "notes": ["The remaining notes are on the crystal's structure and ground state.", "In our tests on oxides, the gap in r²SCAN with a U missed measured ones by 0.5 eV on average, and was about as often too wide as too narrow.", "r²SCAN+U can choose the wrong magnetic order, or give one to a crystal that really has none."], "structure": {"cell": {"a": 3.905, "b": 5.549, "c": 11.009}, "sites": [["Ba", "1a", 0, 0, 0], ["La", "1c", 0, 0, 0.5], ["La", "2r", 0, 0.5, 0.2565], ["Cr", "1h", 0.5, 0.5, 0.5], ["Cr", "2s", 0.5, 0, 0.2521], ["Ti", "1f", 0.5, 0.5, 0], ["O", "1e", 0, 0.5, 0], ["O", "1g", 0, 0.5, 0.5], ["O", "2q", 0, 0, 0.2608], ["O", "4v", 0.5, 0.2508, 0.376], ["O", "4v", 0.5, 0.2628, 0.1303]], "relaxed_in": "r²SCAN+U (U = 1 eV on Cr and 1.4 eV on Ti)", "starting_structure": "a calculated one from the Materials Project"}, "ground_state": {"method": "r²SCAN+U", "program": "dft", "energy_above_hull_meV_per_atom": 26, "magnetic_order": "antiferromagnetic"}, "notes_on_the_results": {"notes": ["The slab of (1 1 2) gave no values. A run needed more time or memory than it was given."]}, "run_times": {"this_calculation": ["The learned potential PET-OMat, first guess at the structure, which DFT may not use (40 atoms): 10 s on 4 vCPUs (AMD EPYC).", "The learned potential PET-OMat, screening and relaxations of candidate slabs, 5 runs: from 7 s (at most 96 atoms) to 15 min (at most 200 atoms, 10 faces) on 16 vCPUs (AMD EPYC), summing to 24 min.", "r²SCAN+U single point, 5 runs (spin-polarised): from 17 s (40 atoms, 45 k-points) to 23 min (240 atoms, 4 k-points, cell with vacuum) on 16 vCPUs, summing to 33 min.", "r²SCAN+U single point (120 atoms, 49 k-points, spin-polarised, cell with vacuum): 16 min on 32 vCPUs (Intel Xeon).", "r²SCAN+U single point, out of memory (240 atoms, 20 k-points, spin-polarised, cell with vacuum): 28 s on 32 vCPUs (Intel Xeon).", "r²SCAN+U single point with band energies (40 atoms, 18 k-points, bands at 1 k-point, spin-polarised): 39 s on 16 vCPUs (Intel Xeon).", "HSE06 single point with band energies (40 atoms, 18 k-points, bands at 3 k-points, spin-polarised): 1.8 min on 32 vCPUs (Intel Xeon).", "Together these used 25 vCPU-hours."]}}